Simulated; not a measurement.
{"formula": "Zr6IrPt", "space_group": "I4/mmm", "property": "electric field gradients and quadrupole couplings", "method": {"name": "r²SCAN", "program": "dft", "known_error": "These runs use's own PAW data, which differ from the ground state's."}, "notes": ["The gradients are for atoms at rest. Vzz is the tensor's principal value of largest size. A coupling is the size of eQVzz/h, for the isotope's tabulated quadrupole moment Q (Stone, IAEA, INDC(NDS)-0833, 2021). A site's number counts its element's sites in the structure's order.", "Spin–orbit coupling is left out, which can move the gradients at and beside Ir and Pt. In our tests it moved some heavy elements' by next to nothing, and Bi's in Bi₂Se₃ by over half.", "We haven't compared a gradient at Pt with measurement, so the known error doesn't cover it."], "caution": "Some of these results are doubtful; see the notes after them.", "structure": {"cell": {"a": 4.739, "c": 14.601}, "sites": [["Zr", "4e", 0, 0, 0.2493], ["Zr", "8g", 0, 0.5, 0.1101], ["Ir", "2a", 0, 0, 0], ["Pt", "2b", 0, 0, 0.5]], "relaxed_in": "r²SCAN", "starting_structure": "a calculated one from the Alexandria database"}, "values": {"sites": {"Zr1": {"Vzz_1e21_V_per_m2": 5.98, "asymmetry": 0.0, "isotope": "91Zr", "quadrupole_coupling_size_MHz": 25.5, "highest_NQR_line_MHz": 7.64}, "Zr2": {"Vzz_1e21_V_per_m2": 2.36, "asymmetry": 0.17, "isotope": "91Zr", "quadrupole_coupling_size_MHz": 10.0, "highest_NQR_line_MHz": 3.0}, "Ir": {"Vzz_1e21_V_per_m2": -20.0, "asymmetry": 0.0, "Vzz_axis": "along c", "isotope": "191Ir", "quadrupole_coupling_size_MHz": 394, "highest_NQR_line_MHz": 197}, "Pt": {"Vzz_1e21_V_per_m2": -18.2, "asymmetry": 0.0}}}, "ground_state": {"method": "r²SCAN", "program": "dft", "energy_above_hull_meV_per_atom": 84, "magnetic_order": "none"}, "notes_on_the_results": {"notes": ["By Löwdin's projections in the DFT code, Ir's d orbitals hold 8.05 electrons, and dxy + dx²−y² − (dxz + dyz)/2 − dz² is +0.07, with z along the axis of Vzz. These counts move charge from anions to cations, so they compare only between sites with like neighbours, and to about 0.03 electron. A positive imbalance makes Vzz more positive, but uneven p orbitals, which aren't counted, often outweigh it.", "The gradient at Pt is what is left of large parts that cancel.", "The gradient at Ir is less sure than the known error says.", "At Zr1, Zr2 and Pt, a coarser mesh of k-points may change the gradient by up to a quarter, or by 0.04 × 10²¹ V/m² where it is small."]}, "run_times": {"this_property": ["r²SCAN single point with electric field gradients (8 atoms, 2,304 k-points): 56 s on 4 vCPUs (Intel Xeon).", "r²SCAN single point with electric field gradients on a coarser k-mesh as a check (8 atoms, 1,125 k-points): 60 s on 4 vCPUs (Intel Xeon).", "r²SCAN single point (8 atoms, 576 k-points): 13 s on 4 vCPUs (AMD EPYC).", "Together these used 8.6 vCPU-minutes."]}}